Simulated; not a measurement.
{"formula": "In2O(TeO3)2", "space_group": "C2/c", "property": "relaxed structure and formation energy", "method": {"name": "r²SCAN", "program": "our DFT code", "known_error": "On oxides and halides in our tests, it missed measured formation enthalpies by 0.07 eV per atom and volumes by 1% on average. Its competing phases and elements may have used any of our builds. Put on one zero, their energies agreed within 0.13 meV per atom in nine of ten, but about one magnetic run in fifty ended in another state."}, "notes": ["A learned potential took the relaxation's first steps, and DFT finished it. No distortion of lower symmetry was looked for, except any that an order of spins or orbitals brings, so the crystal may be unstable against one.", "The values with spin–orbit coupling rest on a further run, with no atom moved. All the others leave it out. In our tests on six compounds, our DFT code and VASP differed by 0.01 eV per atom on average in the coupling's effect on the formation energy.", "The hull is built from a list of measured and predicted phases of these elements, in the same method. Most of those were relaxed by a learned potential and then loosely by DFT, which in a few left the potential's cell as it was.", "A label such as O1 counts that element's sites, in the structure's order.", "Our list of phases has no other structure of this formula, so none was compared.", "The gap in r²SCAN is typically 20 to 30% too narrow, by our tests."], "values": {"formation_energy_eV_per_atom": -1.36, "energy_above_hull_meV_per_atom": 96, "cohesive_energy_eV_per_atom": 4.02, "band_gap_eV": 3.13, "gap_is_direct": false, "least_direct_gap_eV": 3.26, "density_g_per_cm3": 5.7, "volume_Å3_per_atom": 15.8, "magnetic_order": "none", "formation_energy_with_spin_orbit_eV_per_atom": -1.349, "band_gap_with_spin_orbit_eV": 3.11, "least_direct_gap_with_spin_orbit_eV": 3.24, "dimensions_of_bonding": 3, "is_polar": false, "nearest_neighbours_Å": {"Te–O": 1.87, "In–O": 2.13}, "neighbours": {"In": "6 O at 2.13 to 2.25 Å [InO₆ octahedron, angles 76 to 111°]", "Te": "4 O (3 at 1.87 to 1.95 and 1 at 2.37 Å) [TeO₃ trigonal pyramid]", "O1": "2 In at 2.15 Å (111° apart) and 2 Te at 2.37 Å", "O2": "1 Te at 1.95 Å and 2 In at 2.13 and 2.22 Å", "O3": "1 Te at 1.87 Å and 1 In at 2.13 Å (Te–O–In 109°)", "O4": "1 Te at 1.93 Å and 2 In at 2.20 and 2.25 Å"}, "shortest_distances_of_other_pairs_Å": {"In–In": 3.4}, "lowest_mixture_of_other_formulas": [{"formula": "In2(TeO3)3", "space_group": "Pnma", "share_of_atoms": 0.849, "formation_energy_eV_per_atom": -1.386, "structure_is_from": "the Materials Project"}, {"formula": "In2O3", "space_group": "Ia-3", "share_of_atoms": 0.151, "formation_energy_eV_per_atom": -1.851, "structure_is_from": "the Materials Project"}], "energy_above_that_mixture_meV_per_atom": 96}, "structure": {"cell": {"a": 9.394, "b": 8.201, "c": 9.957, "beta": 115.02}, "sites": [["In", "8f", 0.1326, 0.0752, 0.441], ["Te", "8f", 0.214, 0.2536, 0.8015], ["O", "4e", 0, 0.9272, 0.25], ["O", "8f", 0.0991, 0.1209, 0.0789], ["O", "8f", 0.1913, 0.4264, 0.0791], ["O", "8f", 0.2237, 0.2874, 0.3573]], "relaxed_in": "r²SCAN", "before_relaxation": {"source": "a calculated one from the Alexandria database", "space_group": "C2/c", "cell": {"a": 9.477, "b": 8.336, "c": 10.073, "beta": 114.88}, "sites": [["In", "8f", 0.1332, 0.074, 0.441], ["Te", "8f", 0.2139, 0.2529, 0.8017], ["O", "4e", 0, 0.9226, 0.25], ["O", "8f", 0.0991, 0.1202, 0.0802], ["O", "8f", 0.1896, 0.4256, 0.078], ["O", "8f", 0.2237, 0.2872, 0.3579]]}}, "notes_on_the_results": {"notes": ["Through its 6 O, In shares edges with 2 In and 1 Te, and corners with 1 In (In–O–In 111°) and 5 Te. Through its 4 O, Te shares an edge with 1 In, and corners with 5 In and 1 Te (Te–O–Te 103°).", "The formation energy is relative to tetragonal In, trigonal Te and O₂ molecules.", "No moments survive from a start with parallel spins.", "The band gap is indirect, from Γ to a point near k = (0.23, 0, 0.35). The least direct gap lies at a point near k = (0.13, 0, 0.27). Here k is in the reciprocal axes of the conventional cell."]}, "run_times": {"relaxation_and_ground_state": ["The learned potential PET-MAD, first guess at the structure, which DFT may not use (22 atoms): 12 s on 4 vCPUs (Intel Xeon).", "Our DFT code, r²SCAN single point, 2 runs (22 atoms): 11 s (24 k-points) and 23 s (30 k-points, spin-polarised) on 4 vCPUs (AMD EPYC).", "Our DFT code, r²SCAN single point (22 atoms, 120 k-points): 14 s on 16 vCPUs (AMD EPYC).", "Our DFT code, r²SCAN relaxation (22 atoms, 30 k-points, 7 steps): 12 s on 16 vCPUs (AMD EPYC).", "Our DFT code, r²SCAN single point with band energies, 2 runs (22 atoms, 30 k-points): 10 s (bands at 37 k-points) and 13 s (bands at 75 k-points) on 16 vCPUs (AMD EPYC).", "Our DFT code, r²SCAN single point with band energies (22 atoms, 30 k-points, bands at 15 k-points): 18 s on 4 vCPUs (AMD EPYC).", "Our DFT code, r²SCAN+SOC single point with band energies (22 atoms, 24 k-points, bands at 14 k-points): 18 s on 16 vCPUs (AMD EPYC).", "Together these used 22 vCPU-minutes."]}}